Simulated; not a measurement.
{"formula": "BaNiPtIn2", "space_group": "P4/nmm", "property": "relaxed structure and formation energy", "method": {"name": "r²SCAN", "program": "our DFT code", "known_error": "On alloys and other crystals with few anions or none in our tests, it missed measured formation enthalpies by 0.05 eV per atom and volumes by 1.5% on average. Its competing phases and elements may have used any of our builds. Put on one zero, their energies agreed within 0.13 meV per atom in nine of ten, but about one magnetic run in fifty ended in another state."}, "notes": ["A learned potential took the relaxation's first steps, and DFT finished it. No distortion of lower symmetry was looked for, except any that an order of spins or orbitals brings, so the crystal may be unstable against one.", "The values with spin–orbit coupling rest on a further run, with no atom moved. All the others leave it out. In our tests on six compounds, our DFT code and VASP differed by 0.01 eV per atom on average in the coupling's effect on the formation energy.", "The hull is built from a list of measured and predicted phases of these elements, in the same method. Most of those were relaxed by a learned potential and then loosely by DFT, which in a few left the potential's cell as it was.", "In our tests the cohesive energies of 22 transition metals missed by 0.4 eV per atom on average, and a compound carries its elements' errors in proportion.", "The states at the Fermi level are averaged over about 0.1 eV.", "A label such as In1 counts that element's sites, in the structure's order.", "Our list of phases has no other structure of this formula, so none was compared."], "values": {"formation_energy_eV_per_atom": -0.524, "energy_above_hull_meV_per_atom": 99, "cohesive_energy_eV_per_atom": 3.96, "band_gap_eV": 0.0, "states_at_fermi_level_per_eV_per_atom": 0.58, "unenhanced_sommerfeld_coefficient_mJ_per_K2_per_mol_of_atoms": 1.37, "density_g_per_cm3": 8.79, "volume_Å3_per_atom": 23.46, "magnetic_order": "none", "formation_energy_with_spin_orbit_eV_per_atom": -0.511, "band_gap_with_spin_orbit_eV": 0.0, "states_at_fermi_level_with_spin_orbit_per_eV_per_atom": 0.58, "dimensions_of_bonding": 3, "is_polar": false, "nearest_neighbours_Å": {"Ni–In": 2.59, "Pt–In": 2.76, "Ba–Ni": 3.44}, "neighbours": {"Ba": "4 Ni at 3.44 Å, 4 Pt at 3.58 Å and 9 In (4 at 3.60, 1 at 3.64 and 4 at 3.68 Å)", "Ni": "4 In at 2.59 Å, 4 Ni at 3.31 Å and 4 Ba at 3.44 Å", "Pt": "5 In (4 at 2.76 and 1 at 2.79 Å) and 4 Ba at 3.58 Å", "In1": "4 Pt at 2.76 Å, 4 In at 3.31 Å and 4 Ba at 3.68 Å [distorted cuboctahedron]", "In2": "4 Ni at 2.59 Å, 1 Pt at 2.79 Å and 5 Ba (4 at 3.60 and 1 at 3.64 Å)"}, "lowest_mixture_of_other_formulas": [{"formula": "BaPtIn2", "space_group": "Cmcm", "share_of_atoms": 0.8, "formation_energy_eV_per_atom": -0.779, "structure_is_from": "the Materials Project"}, {"formula": "Ni", "share_of_atoms": 0.2}], "energy_above_that_mixture_meV_per_atom": 99}, "structure": {"origin_choice": 2, "cell": {"a": 4.675, "c": 10.732}, "sites": [["Ba", "2c", 0.25, 0.25, 0.2354], ["Ni", "2a", 0.75, 0.25, 0], ["Pt", "2c", 0.25, 0.25, 0.6369], ["In", "2b", 0.75, 0.25, 0.5], ["In", "2c", 0.25, 0.25, 0.8966]], "relaxed_in": "r²SCAN", "before_relaxation": {"source": "a calculated one from the Open Quantum Materials Database", "space_group": "P4/nmm", "origin_choice": 2, "cell": {"a": 4.725, "c": 10.805}, "sites": [["Ba", "2c", 0.25, 0.25, 0.2348], ["Ni", "2a", 0.75, 0.25, 0], ["Pt", "2c", 0.25, 0.25, 0.637], ["In", "2b", 0.75, 0.25, 0.5], ["In", "2c", 0.25, 0.25, 0.8951]]}}, "notes_on_the_results": {"notes": ["The formation energy is relative to bcc Ba, ferromagnetic fcc Ni, fcc Pt and tetragonal In.", "No lower state came from starting with parallel or opposed spins."]}, "run_times": {"relaxation_and_ground_state": ["The learned potential PET-OMat, first guess at the structure, which DFT may not use (10 atoms): 7 s on 4 vCPUs (Intel Xeon).", "Our DFT code, r²SCAN single point, 8 runs: from 9 s (10 atoms, 128 k-points, light settings) to 54 s (20 atoms, 64 k-points, spin-polarised, light settings) on 4 vCPUs (AMD EPYC), summing to 3.1 min.", "Our DFT code, r²SCAN single point, 2 runs (20 atoms, 64 k-points, spin-polarised, light settings): 16 to 23 s each on 16 vCPUs (AMD EPYC).", "Our DFT code, r²SCAN relaxation (10 atoms, 192 k-points, 5 steps): 13 s on 16 vCPUs (AMD EPYC).", "Our DFT code, r²SCAN single point with band energies (10 atoms, 196 k-points, bands at 111 k-points): 13 s on 16 vCPUs (AMD EPYC).", "Our DFT code, r²SCAN single point with density of states (10 atoms, 72 k-points, 576-point k-mesh for the density of states): 26 s on 4 vCPUs (AMD EPYC).", "Our DFT code, r²SCAN+SOC single point with density of states (10 atoms, 72 k-points, 576-point k-mesh for the density of states): 33 s on 16 vCPUs (AMD EPYC).", "Together these used 41 vCPU-minutes."]}}